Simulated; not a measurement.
{"subject": "Diffusion of one In adatom at a close-packed step of Nb(110)", "series": ["Adatoms at a close-packed step of Nb(110), in which the adatom changes", "In adatoms at a close-packed step of metals' bcc (110) faces, in which the substrate's metal changes"], "substrate": "The cell has Nb₈₀ and one adatom, in 11.33 × 12.24 Å at 90°, and is 25.0 Å high. It was cut from the bcc crystal (a = 3.271 Å in PBEsol), with close-packed rows along x, and its lowest 40 atoms are held. The slab is the vicinal (5 4 1) face, whose straight steps have no kinks and lie only four or five rows apart. The clean slab was relaxed in each semilocal method, also from one random shake, which found nothing lower by over 0.02 eV. No other reconstruction was tried, whatever the real face does.", "method": {"PBEsol": "Plane-wave PAW in the DFT code, with a cutoff of 420 eV (the middle of a smooth one), 3 × 3 k-points centred on Γ, Gaussian smearing of 0.15 eV extrapolated to zero, and a dipole correction. Sites and saddles were run without spin, unless a test of each found a lower magnetic state. Each site and saddle is converged to 0.03 eV/Å on DFT's own forces, and each saddle's DFT curvature along its path is negative or nearly zero, unless a doubt says otherwise. Forces had an SCF tolerance of 1e-6 eV an atom, which is looser than the default. Each energy had the default, and the program's search for lower electronic states. In a magnetic slab that search keeps the order of the slab's moments.", "r²SCAN+rVV10": "Converged in the same way at its own lattice constant (+0.7%), with a cutoff of 450 eV. Its points began at PBEsol's, and it had no search of its own for other sites or paths.", "RPBE": "Converged in the same way at its own lattice constant (+1.8%), with a cutoff of 420 eV. Its points began at PBEsol's, and it had no search of its own for other sites or paths.", "search": "The learned potential PET-MAD-S v1.6.0, corrected to this case's 36 PBEsol points, proposed the structures. From 26 unlike places it found 4 sites and traced 3 paths between sites, and 2 exchanges with one surface atom, of which DFT followed the lowest if it came within about 0.6 eV of the hops. Every energy here is DFT's, but which sites a saddle joins, and the stability of each point in other directions, rest on that corrected potential.", "left_out": "The energies have no zero-point or thermal part, and no spin–orbit coupling. The cell is neutral, and the surface has no defects but those named."}, "known_errors": ["Against 5 measured barriers along steps, r²SCAN+rVV10's median error is 35% (0.27 eV), and against 10 measured Ehrlich–Schwoebel barriers it is 0.15 eV (120% of their mean size), with 0.68 eV the worst. PBEsol's are 39% and 136%, and RPBE's 30% and 98%. Always guessing the median measured value would err by 18% and 0.05 eV (44%), so both miss our marks. It was noticed afterwards that one measured descent probably counts from a trap at the step's brink. Counted so, r²SCAN+rVV10's median error falls to 0.10 eV (85%), which still misses. Real steps have kinks, at which descent can be easier. On flat faces, mostly of metals, r²SCAN+rVV10's barriers have a median error of 26% against 87 measurements, which misses our mark of 20%.", "Against 26 measured adsorption energies of metal atoms, nearly all on metals, r²SCAN+rVV10's median error is 26% (0.53 eV; always guessing the measured median gives 15%), and it binds too strongly in 21. That misses our mark of 10%.", "A harder search from other starts, begun on another potential, was made for 7 random cases of this sort (1 slower one had not ended, and may do worse). It changed none of 27 barriers by over 0.03 eV, and 1 more had a value in only one of the searches. Rearranged structures are only met by chance, and it met one over 0.1 eV below the usual search's lowest in none of those cases.", "In 4 random cases at steps, one more layer with a finer k-mesh and more vacuum changed barriers by a mean of 0.02 eV (4% of their mean size) and at most 0.05 eV, and adsorption energies by a mean of 0.01 eV (1% or less of their mean size) and at most 0.01 eV. It changed one case's Ehrlich–Schwoebel barriers by more, from +0.09 to -0.06 eV by a hop, and from -0.07 to -0.16 by exchange. Wider terraces weren't tried. "], "meanings": "An adsorption energy is from the clean slab and the free atom, and is negative where the atom binds. The terrace's hop runs along the step, between the first and second rows behind the edge's own. A barrier for descending counts from the lowest site at the brink, or from the terrace's if the brink has none. An Ehrlich–Schwoebel barrier is the descent's saddle less that of the terrace's hop. In an exchange the adatom takes the place of an atom of the edge, and pushes it out to the step's foot. Exchange on the terrace and along the foot isn't covered, though on some (100) faces it is the terrace's easier move.", "doubts": ["Some of these results are doubtful; see the notes after them."], "energies_eV": {"barrier for hopping on the terrace": {"PBEsol": 0.124, "r²SCAN+rVV10": 0.123, "RPBE": 0.064}, "barrier for hopping along the step's foot": {"PBEsol": 0.271, "r²SCAN+rVV10": 0.282, "RPBE": 0.213}, "barrier for descending by a hop": {"PBEsol": 0.592, "r²SCAN+rVV10": 0.633, "RPBE": 0.473}, "Ehrlich–Schwoebel barrier, by a hop": {"PBEsol": 0.437, "r²SCAN+rVV10": 0.508, "RPBE": 0.378}, "barrier for descending by exchange": {"PBEsol": 0.648, "r²SCAN+rVV10": 0.508, "RPBE": 0.691}, "Ehrlich–Schwoebel barrier, by exchange": {"PBEsol": 0.493, "r²SCAN+rVV10": 0.383, "RPBE": 0.596}, "energy at the step's foot, from the terrace": {"PBEsol": -0.896, "r²SCAN+rVV10": -0.93, "RPBE": -0.705}, "adsorption energy at the step's foot": {"PBEsol": -3.859, "r²SCAN+rVV10": -3.909, "RPBE": -2.982}}, "agreement_between_methods": ["The barrier for hopping along the step's foot spans 0.069 eV among these 3 methods, or 27% of their mean size.", "The adsorption energy at the step's foot spans 0.927 eV among these 3 methods, or 26% of their mean size.", "Of descent by a hop and descent by exchange, descent by a hop is lower in PBEsol and RPBE, while descent by exchange is lower in r²SCAN+rVV10.", "They agree on the sign of each energy that more than one of them gives."], "rates_per_second": {"about": "At 25, 100, 250 and 400 °C, for crossing one copy of that saddle from the site that its barrier counts from, by transition-state theory with no tunnelling or recrossing. Every method takes PBEsol's prefactors, which treat the adatom alone, on a held slab, as a quantum harmonic oscillator. The prefactors haven't been checked against measurements, and an error of 0.1 eV in a barrier changes a rate 49-fold at 25 °C and 5.6-fold at 400 °C.", "hopping on the terrace": {"prefactor": "1.1e12, 1.1e12, 1.1e12, 1.1e12 (from vibrations of 0.8, 1.7 and 2.9 THz at the site, and 1.2 and 2.8 THz across the saddle)", "note": "The barrier is under 3 kT from 25 °C in RPBE, and from 250 °C in PBEsol and r²SCAN+rVV10. The motion is then no longer by separate hops, and the rate is only a scale.", "PBEsol": "9.2e9, 2.4e10, 7.3e10, 1.3e11", "r²SCAN+rVV10": "9.5e9, 2.5e10, 7.5e10, 1.4e11", "RPBE": "9.5e10, 1.6e11, 2.8e11, 3.8e11", "fastest_over_slowest": "10, 6.5, 3.8, 2.8"}, "hopping along the step's foot": {"prefactor": "1.8e12, 1.8e12, 1.8e12, 1.8e12 (from vibrations of 1.7, 2.9 and 3.4 THz at the site, and 2.8 and 3.4 THz across the saddle)", "PBEsol": "4.8e7, 4.0e8, 4.4e9, 1.7e10", "r²SCAN+rVV10": "3.1e7, 2.8e8, 3.5e9, 1.4e10", "RPBE": "4.5e8, 2.4e9, 1.6e10, 4.6e10", "fastest_over_slowest": "15, 8.5, 4.6, 3.3"}, "descending by a hop": {"prefactor": "1.8e12, 1.8e12, 1.8e12, 1.8e12 (from vibrations of 1.0, 1.9 and 3.2 THz at the site, and 1.2 and 2.8 THz across the saddle)", "PBEsol": "1.8e2, 1.8e4, 3.5e6, 6.6e7", "r²SCAN+rVV10": "3.6e1, 5.1e3, 1.4e6, 3.3e7", "RPBE": "1.8e4, 7.3e5, 5.0e7, 5.1e8", "fastest_over_slowest": "5.1e2, 1.4e2, 35, 16"}, "descending by exchange": {"prefactor": "1.1e12, 1.1e12, 1.1e12, 1.1e12 (assumed to be that for hopping on the terrace, so these rates may be tenfold off or more)", "PBEsol": "1.3e1, 2.0e3, 6.5e5, 1.6e7", "r²SCAN+rVV10": "3.0e3, 1.6e5, 1.5e7, 1.8e8", "RPBE": "2.4e0, 5.3e2, 2.5e5, 7.7e6", "fastest_over_slowest": "1.2e3, 3.0e2, 58, 23"}}, "sites_and_saddles_in_PBEsol": {"terrace site": {"nearest_neighbours_A": "1 Nb at 2.87, 1 Nb at 2.89, 1 Nb at 3.12, 1 Nb at 3.36", "distance_beyond_the_edge's_row_A": -3.98, "height_over_the_edge's_row_A": 2.42, "most_displaced_atom_of_the_slab": "Nb, by 0.04 Å", "adatom's_Bader_charge_e": -0.09, "adatom's_Hirshfeld_moment_muB": 0.0, "change_in_the_work_function_eV": -0.09, "atoms_around_the_adatom_A": "In 0.00 0.00 0.00; Nb 1.11 0.76 -2.53; Nb -0.83 -1.91 -2.01; Nb -1.75 0.75 -2.47; Nb 1.99 -1.86 -1.97; Nb 0.18 3.33 -2.89"}, "saddle on the terrace": {"energy_over_the_terrace_site_eV": 0.124, "nearest_neighbours_A": "1 Nb at 2.87, 1 Nb at 2.92", "distance_beyond_the_edge's_row_A": -3.91, "height_over_the_edge's_row_A": 2.56, "most_displaced_atom_of_the_slab": "Nb, by 0.08 Å", "adatom's_Bader_charge_e": -0.01, "adatom's_Hirshfeld_moment_muB": 0.0, "change_in_the_work_function_eV": -0.12, "adatom's_rough_share_of_the_motion_along_the_path": 0.99, "atoms_around_the_adatom_A": "In 0.00 0.00 0.00; Nb -0.41 0.82 -2.72; Nb 0.56 -1.87 -2.17; Nb -2.28 -1.80 -2.13; Nb 2.44 0.76 -2.61; Nb -3.23 0.80 -2.64"}, "site at the brink": {"energy_over_the_terrace_site_eV": -0.031, "nearest_neighbours_A": "1 Nb at 2.84, 1 Nb at 2.88, 1 Nb at 3.16, 1 Nb at 3.24", "distance_beyond_the_edge's_row_A": -1.22, "height_over_the_edge's_row_A": 2.39, "most_displaced_atom_of_the_slab": "Nb, by 0.11 Å", "adatom's_Bader_charge_e": -0.1, "adatom's_Hirshfeld_moment_muB": 0.0, "change_in_the_work_function_eV": -0.03, "atoms_around_the_adatom_A": "In 0.00 0.00 0.00; Nb -0.82 -1.73 -2.11; Nb 1.07 0.90 -2.52; Nb -1.77 0.86 -2.47; Nb 1.96 -1.59 -2.04; Nb -3.66 -1.61 -2.12; Nb 0.11 -0.90 -4.45"}, "saddle of the descent by a hop": {"energy_over_the_terrace_site_eV": 0.561, "nearest_neighbours_A": "1 Nb at 2.90, 1 Nb at 2.93", "distance_beyond_the_edge's_row_A": 1.23, "height_over_the_edge's_row_A": 2.18, "most_displaced_atom_of_the_slab": "Nb, by 0.06 Å", "adatom's_Bader_charge_e": 0.07, "adatom's_Hirshfeld_moment_muB": 0.0, "change_in_the_work_function_eV": -0.1, "adatom's_rough_share_of_the_motion_along_the_path": 0.97, "atoms_around_the_adatom_A": "In 0.00 0.00 0.00; Nb -1.39 0.81 -2.41; Nb 1.49 0.82 -2.39; Nb 0.48 -1.11 -4.08; Nb 0.48 3.31 -2.74; Nb -2.36 -1.11 -4.13; Nb -2.37 3.32 -2.76"}, "saddle of the descent by exchange": {"energy_over_the_terrace_site_eV": 0.617, "nearest_neighbours_A": "1 Nb at 2.78, 1 Nb at 2.85, 1 Nb at 2.91, 1 Nb at 3.07", "distance_beyond_the_edge's_row_A": -0.65, "height_over_the_edge's_row_A": 1.48, "most_displaced_atom_of_the_slab": "Nb, by 1.58 Å, with its neighbours 1 Nb at 2.41, 1 Nb at 2.57 Å", "adatom's_Bader_charge_e": -0.36, "adatom's_Hirshfeld_moment_muB": 0.0, "change_in_the_work_function_eV": -0.01, "adatom's_rough_share_of_the_motion_along_the_path": 0.31, "atoms_around_the_adatom_A": "In 0.00 0.00 0.00; Nb 0.04 -2.47 -1.26; Nb -1.33 1.80 -1.76; Nb 1.67 1.66 -1.70; Nb 2.65 -0.89 -1.27; Nb -2.93 -0.81 -1.37; Nb 0.69 -0.24 -3.49"}, "site at the step's foot": {"energy_over_the_terrace_site_eV": -0.896, "nearest_neighbours_A": "1 Nb at 2.85, 2 Nb at 2.93, 1 Nb at 3.17, 1 Nb at 3.21, 1 Nb at 3.33", "distance_beyond_the_edge's_row_A": 2.77, "height_over_the_edge's_row_A": 0.22, "most_displaced_atom_of_the_slab": "Nb, by 0.16 Å", "adatom's_Bader_charge_e": -0.29, "adatom's_Hirshfeld_moment_muB": 0.0, "change_in_the_work_function_eV": 0.04, "atoms_around_the_adatom_A": "In 0.00 0.00 0.00; Nb 0.99 0.80 -2.55; Nb -0.94 2.69 -0.68; Nb -0.88 -1.94 -2.02; Nb -1.89 0.78 -2.42; Nb 1.81 2.55 -0.71; Nb 1.93 -1.85 -1.99"}, "saddle along the step's foot": {"energy_over_the_terrace_site_eV": -0.625, "nearest_neighbours_A": "1 Nb at 2.85, 1 Nb at 2.91, 1 Nb at 2.92", "distance_beyond_the_edge's_row_A": 2.84, "height_over_the_edge's_row_A": 0.32, "most_displaced_atom_of_the_slab": "Nb, by 0.10 Å", "adatom's_Bader_charge_e": -0.19, "adatom's_Hirshfeld_moment_muB": 0.0, "change_in_the_work_function_eV": 0.03, "adatom's_rough_share_of_the_motion_along_the_path": 0.96, "atoms_around_the_adatom_A": "In 0.00 0.00 0.00; Nb -0.56 0.87 -2.66; Nb 0.39 2.77 -0.81; Nb 0.50 -1.89 -2.17; Nb 2.28 0.82 -2.53; Nb -2.31 -1.80 -2.09; Nb -2.36 2.65 -0.83"}}, "clean_surface": {"work_function_eV": {"PBEsol": 4.31, "r²SCAN+rVV10": 4.35, "RPBE": 4.05}, "largest_Hirshfeld_moment_of_an_atom_muB": {"PBEsol": 0.0, "r²SCAN+rVV10": 0.54, "RPBE": 0.13}}, "free_atom": {"moment_muB": {"PBEsol": 1.0, "r²SCAN+rVV10": 1.0, "RPBE": 1.0}}, "notes_on_the_results": {"doubts": ["For the terrace site and saddle on the terrace, the program warned in r²SCAN+rVV10 that it couldn't confirm the electronic state as the lowest.", "The clean slab is magnetic in r²SCAN+rVV10 (up to 0.54 μB on an atom) and RPBE (up to 0.13 μB on an atom), but not in PBEsol. That magnetism may be an error of the functional, which its values then carry."]}, "run_times": ["r²SCAN+rVV10 relaxation of a bulk metal in the DFT code (1 atoms): 10 s on 8 vCPUs (AMD EPYC).", "r²SCAN+rVV10 relaxation of a clean slab (80 atoms): 3,319 s on 16 vCPUs (AMD EPYC).", "PBEsol relaxation of a bulk metal in the DFT code (1 atoms): 8 s on 8 vCPUs (AMD EPYC).", "PBEsol relaxation of a clean slab, 2 runs (80 atoms): 284 to 636 s each on 16 vCPUs (AMD EPYC).", "search for sites and paths on the learned potential PET-MAD-S v1.6.0 (81 atoms): 166 s on 8 vCPUs (Intel Xeon).", "PBEsol single points that steer the search in the DFT code, 4 runs (81 atoms): 14 to 23 s each on one H100.", "search for sites and paths on the learned potential PET-MAD-S v1.6.0, corrected to the DFT points so far, 2 runs (81 atoms): 366 to 381 s each on 8 vCPUs (Intel Xeon).", "PBEsol points that settle a minimum, and its search for lower states, in the DFT code, 3 runs (81 atoms): 48 to 53 s each on one H100.", "PBEsol points that settle a saddle, and its search for lower states, in the DFT code, 4 runs (81 atoms): 42 to 52 s each on one H100.", "PBEsol single point of a clean slab, with the search for lower states, in the DFT code (80 atoms): 527 s on 16 vCPUs (AMD EPYC).", "PBEsol states of a free atom in the DFT code (1 atoms): 49 s on 8 vCPUs (AMD EPYC).", "PBEsol single points for the adatom's vibrations in the DFT code, 6 runs (81 atoms): 20 to 30 s each on one H100.", "r²SCAN+rVV10 single point of a clean slab, with the search for lower states, in the DFT code (80 atoms): 2,177 s on 16 vCPUs (AMD EPYC).", "r²SCAN+rVV10 states of a free atom in the DFT code (1 atoms): 169 s on 8 vCPUs (AMD EPYC).", "r²SCAN+rVV10 points that settle a minimum, and its search for lower states, in the DFT code, 3 runs (81 atoms): 107 to 151 s each on one H100.", "r²SCAN+rVV10 points that settle a saddle, and its search for lower states, in the DFT code, 4 runs (81 atoms): 106 to 169 s each on one H100.", "RPBE relaxation of a bulk metal in the DFT code (1 atoms): 8 s on 8 vCPUs (AMD EPYC).", "RPBE relaxation of a clean slab, 2 runs (80 atoms): 337 to 969 s each on 16 vCPUs (AMD EPYC).", "RPBE single point of a clean slab, with the search for lower states, in the DFT code (80 atoms): 1,396 s on 16 vCPUs (AMD EPYC).", "RPBE states of a free atom in the DFT code (1 atoms): 86 s on 8 vCPUs (AMD EPYC).", "RPBE points that settle a minimum, and its search for lower states, in the DFT code, 3 runs (81 atoms): 59 to 69 s each on one H100.", "RPBE points that settle a saddle, and its search for lower states, in the DFT code, 4 runs (81 atoms): 55 to 80 s each on one H100."]}